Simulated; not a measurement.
{"formula": "NbSiSb", "space_group": "P4/nmm", "property": "surface energy and work function", "of": {"face": "(1 0 0)", "termination": "half a plane of NbSiSb, with NbSiSb at 1.83 Å beneath it as cut"}, "method": {"name": "r²SCAN on a slab", "program": "dft", "known_error": "In our r²SCAN tests, work functions were 0.2 eV too low on average and up to 0.7 (37 faces of 16 crystals), and five elements' mean surface energies within 21% of measurement; compounds' are untested."}, "notes": ["The surface stress is rough: in our test on one face of a metal, it went from 0.8 to 1.9 N/m with the mesh and the thickness.", "The cut leaves half of one plane on each side, and a face that ends in a whole plane can have very different values.", "The cut breaks 13.3 Nb–Sb (2.84 Å), 6.7 Nb–Si (2.68 Å), 6.7 Sb–Sb (3.22 Å) and 6.7 Si–Si (2.58 Å) bonds per nm², for the two new faces together.", "The slab is bare and stoichiometric. A learned potential (PET-OMat) chose its cut and starting positions, from which r²SCAN relaxed it. A reconstruction may have been missed, and no other thickness was tried.", "The values leave out spin–orbit coupling."], "structure": {"origin_choice": 2, "cell": {"a": 3.655, "c": 8.213}, "sites": [["Nb", "2c", 0.25, 0.25, 0.2391], ["Si", "2a", 0.75, 0.25, 0], ["Sb", "2c", 0.25, 0.25, 0.6165]], "relaxed_in": "r²SCAN", "starting_structure": "a calculated one from the Materials Cloud three-dimensional crystals database, as copied in the data set Massive Atomic Diversity", "slab": {"atoms": 48, "thickness_A": 14.6, "surface_cell": {"a": 3.66, "b": 16.43, "gamma": 90.0}}}, "values": {"surface_energy_J_per_m2": 1.76, "work_function_eV": 4.47, "tensile_surface_stress_averaged_over_directions_N_per_m": 1.3, "outer_atoms_move_out_from_slab_middle_A": {"Nb": -0.2, "Si": -0.22, "Sb": 0.08}}, "ground_state": {"method": "r²SCAN", "program": "dft", "energy_above_hull_meV_per_atom": 0, "magnetic_order": "none"}, "notes_on_the_results": {"notes": ["Another cut of this face gives 1.67 J/m²."]}, "run_times": {"this_property": ["The learned potential PET-OMat, first guess at the structure, which DFT may not use (6 atoms): 8 s on 4 vCPUs (AMD EPYC).", "The learned potential PET-OMat, screening and relaxations of candidate slabs, 3 runs (at most 112 atoms): from 32 s (1 face) to 87 s (12 faces) on 16 vCPUs, summing to 2.7 min.", "r²SCAN relaxation in a fixed cell, 4 runs (cell with vacuum): from 11 s (12 atoms, 100 k-points, 5 steps) to 99 s (48 atoms, 30 k-points, 5 steps) on 16 vCPUs (AMD EPYC), summing to 2.9 min.", "r²SCAN single point, 4 runs: from 16 s (6 atoms, 1,800 k-points) to 31 s (6 atoms, 2,100 k-points) on 4 vCPUs (AMD EPYC), summing to 93 s.", "r²SCAN single point, 4 runs: from 13 s (12 atoms, 1,080 k-points) to 2.1 min (48 atoms, 60 k-points, cell with vacuum) on 16 vCPUs (AMD EPYC), summing to 3.3 min.", "Together these used 2.5 vCPU-hours.", "These runs were for 4 cuts of its faces together."]}}